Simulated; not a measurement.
{"formula": "Ba6IrF", "space_group": "R-3", "property": "plasma frequency and Fermi velocity", "method": {"name": "r²SCAN", "program": "The DFT code and BoltzTraP2 26.3.1", "known_error": "In our tests on 28 metals, its plasma frequencies missed the measured ones by 13% in the median and were mostly too high, most of all in the magnets Fe and FeSn, at 1.7 and 2.6 times the measured."}, "notes": ["BoltzTraP2 interpolated the bands from 294 irreducible k-points. The sums over the Fermi surface are at 300 K, without spin–orbit coupling. The plasma frequency is Drude's, unscreened. All electrons are taken to have one mean free path λ, which isn't calculated. Correlations that make electrons heavier are left out.", "These are the figures of the magnetic order that is given, and can change much with that order.", "The remaining notes are on the crystal's structure and ground state.", "r²SCAN can give a metal moments that are too large, or that the real one lacks, and can choose the wrong order."], "caution": "The crystal's structure or ground state is in some doubt; see the notes after the results.", "values": {"plasma_frequency_eV": 1.48, "rms_fermi_velocity_1e5_m_per_s": 2.79, "resistivity_times_mean_free_path_1e-16_ohm_m2": 65.4, "lowest_plasma_frequency_eV": 1.41, "highest_plasma_frequency_eV": 1.59, "resistivity_times_mean_free_path_along_best_axis_1e-16_ohm_m2": 59.7, "resistivity_times_mean_free_path_along_worst_axis_1e-16_ohm_m2": 68.7, "spin_polarisation_of_current_percent": -12}, "structure": {"cell": {"a": 7.677, "c": 21.528}, "sites": [["Ba", "18f", -0.0001, 0.3552, 0.2511], ["Ir", "3a", 0, 0, 0], ["F", "3b", 0, 0, 0.5]], "relaxed_in": "r²SCAN", "starting_structure": "a calculated one from the Alexandria database"}, "ground_state": {"method": "r²SCAN", "program": "dft", "energy_above_hull_meV_per_atom": 105, "magnetic_order": "ferromagnetic", "kind_of_order_is_decided_in_this_method": false}, "notes_on_the_results": {"notes": ["The plasma frequency is 1.41 eV in the ab plane and 1.59 along c, with a root mean square of 1.48.", "The resistivity times λ is 68.7 × 10⁻¹⁶ Ω m² in the ab plane and 59.7 along c, with a harmonic mean of 65.4.", "The mean plasma frequency is 0.98 eV for the majority spin and 1.11 eV for the minority spin, which add in squares. In these sums the two spins have 0.19 and 0.30 states per eV and atom, with root-mean-square velocities of 2.99 and 2.65 × 10⁵ m/s. With one relaxation time, the current's spin polarisation is 12%, in favour of the minority spin.", "The remaining notes are on the crystal's structure and ground state.", "The magnetic order is undecided, since no order with opposed spins was tried."]}, "run_times": {"this_property": ["r²SCAN single point with band energies, 5 runs (8 atoms, 320 k-points, spin-polarised): from 47 s (bands at 114 k-points) to 2.1 min (bands at 320 k-points) on 16 vCPUs, summing to 7.5 min.", "BoltzTraP2, band interpolation and Boltzmann transport, 3 runs (8 atoms, 11 bands): from 4 s (40 irreducible k-points) to 5 s (294 irreducible k-points) on 4 vCPUs (AMD EPYC), summing to 13 s.", "Together these used 2.0 vCPU-hours."]}}